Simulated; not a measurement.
{"formula": "Bi2N2Se3", "space_group": "P-1", "property": "band gap", "method": {"name": "HSE06, without phonons or spin–orbit coupling, but for the values that name the coupling", "program": "dft", "known_error": "In our tests on 56 compounds of Tl, Pb or Bi, HSE06 without spin–orbit coupling missed the measured gap by 0.5 eV on average, and was usually too wide."}, "notes": ["The change that spin–orbit coupling makes to the gap is from HSE06 made self-consistent with it.", "The gap with the coupling is the one to compare with measurement.", "In our tests on 16 gaps under 4 eV, HSE06 with the coupling was 0.2 eV narrower than measured on average, and it can be 1 eV narrower in an ionic crystal.", "Coordinates of k are in the reciprocal axes of the conventional cell.", "The remaining notes are on the crystal's structure and ground state.", "The ground state's two gaps alone don't show whether spin–orbit coupling has inverted the bands."], "caution": "The crystal's structure or ground state is in some doubt; see the notes after the results.", "values": {"band_gap_eV": 1.26, "gap_type": "indirect", "valence_top_at": "Γ", "conduction_bottom_at": "zone-boundary point k = (0, 0.5, 0.5)", "least_direct_gap_eV": 1.54, "least_direct_gap_at": "zone-boundary point k = (0, 0.5, 0.5)", "band_gap_with_spin_orbit_eV": 0.33, "least_direct_gap_with_spin_orbit_eV": 0.56}, "structure": {"cell": {"a": 4.153, "b": 7.114, "c": 7.87, "alpha": 79.33, "beta": 61.7, "gamma": 73.01}, "sites": [["Bi", "2i", 0.4605, 0.2881, 0.8834], ["N", "2i", 0.4584, 0.952, 0.471], ["Se", "1a", 0, 0, 0], ["Se", "2i", 0.0693, 0.4289, 0.2404]], "relaxed_in": "r²SCAN+rVV10", "starting_structure": "a calculated one from the Alexandria database"}, "ground_state": {"method": "r²SCAN+rVV10", "program": "dft", "energy_above_hull_meV_per_atom": 103, "band_gap_eV": 0.97, "band_gap_with_spin_orbit_eV": 0.11, "magnetic_order": "none"}, "notes_on_the_results": {"notes": ["The remaining notes are on the crystal's structure and ground state.", "The crystal's relaxation moved far from the starting structure."]}, "run_times": {"this_property": ["HSE06 single point with band energies, 3 runs (7 atoms): from 9 s (54 k-points, bands at 7 k-points) to 18 s (84 k-points, bands at 7 k-points) on 16 vCPUs (AMD EPYC), summing to 39 s.", "HSE06+SOC single point with band energies, 2 runs (7 atoms, 54 k-points): 87 s (bands at 1 k-point) and 2.5 min (bands at 7 k-points) on 16 vCPUs (AMD EPYC).", "Together these used 73 vCPU-minutes."]}}